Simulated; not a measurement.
{"formula": "PbTeO4", "space_group": "C2/c", "property": "relaxed structure and formation energy", "method": {"name": "r²SCAN", "program": "dft", "known_error": "On oxides and halides in our tests, it missed measured formation enthalpies by 0.07 eV per atom and volumes by 1% on average. Its competing phases and elements may have used any of our builds. Put on one zero, their energies agreed within 0.13 meV per atom in nine of ten, but about one magnetic run in fifty ended in another state."}, "notes": ["A learned potential took the relaxation's first steps, and DFT finished it. No distortion of lower symmetry was looked for, except any that an order of spins or orbitals brings, so the crystal may be unstable against one.", "The values with spin–orbit coupling rest on a further run, with no atom moved. All the others leave it out. In our tests on four compounds of Pb, formation energies lay 0.12 eV per atom below measured enthalpies on average without the coupling, and 0.03 below with it.", "The hull is built from a list of measured and predicted phases of these elements, in the same method. Most of those were relaxed by a learned potential and then loosely by DFT, which in a few left the potential's cell as it was.", "Without spin–orbit coupling, which lowers free atoms of Tl, Pb, Bi and Po, the cohesive energy is too high.", "A label such as O1 counts that element's sites, in the structure's order.", "The formation energy is relative to fcc Pb, trigonal Te and O₂ molecules.", "The gap in r²SCAN is typically 20 to 30% too narrow, by our tests."], "values": {"formation_energy_eV_per_atom": -1.194, "energy_above_hull_meV_per_atom": 0, "cohesive_energy_eV_per_atom": 3.94, "band_gap_eV": 2.45, "gap_is_direct": false, "least_direct_gap_eV": 2.5, "density_g_per_cm3": 8.2, "volume_Å3_per_atom": 13.47, "magnetic_order": "none", "formation_energy_with_spin_orbit_eV_per_atom": -1.127, "band_gap_with_spin_orbit_eV": 2.38, "least_direct_gap_with_spin_orbit_eV": 2.43, "dimensions_of_bonding": 3, "is_polar": false, "nearest_neighbours_Å": {"Te–O": 1.87, "Pb–O": 2.34}, "neighbours": {"Pb": "8 O (4 at 2.34 to 2.49 and 4 at 2.96 to 3.04 Å) [2 more O at 3.43 Å]", "Te": "6 O (2 at 1.87 and 4 at 1.98 Å) [TeO₆ octahedron, angles 85 to 95°]", "O1": "1 Te at 1.87 Å and 2 Pb at 2.34 and 2.49 Å", "O2": "2 Te at 1.98 Å (138° apart) and 2 Pb at 2.96 and 3.04 Å"}, "shortest_distances_of_other_pairs_Å": {"Pb–Pb": 3.64}, "lowest_mixture_of_other_formulas": [{"formula": "Pb2TeO5", "space_group": "C2/c", "share_of_atoms": 0.667, "formation_energy_eV_per_atom": -1.255, "structure_is_from": "the Materials Project"}, {"formula": "TeO3", "space_group": "R-3c", "share_of_atoms": 0.333, "formation_energy_eV_per_atom": -0.932, "structure_is_from": "the Materials Project"}], "energy_above_that_mixture_meV_per_atom": -46}, "structure": {"cell": {"a": 12.392, "b": 4.97, "c": 5.449, "beta": 105.66}, "sites": [["Pb", "4e", 0, 0.2431, 0.25], ["Te", "4c", 0.25, 0.25, 0], ["O", "8f", 0.1044, 0.384, 0.9406], ["O", "8f", 0.1969, 0.0486, 0.6773]], "relaxed_in": "r²SCAN", "before_relaxation": {"source": "a calculated one from the Open Quantum Materials Database", "space_group": "C2/c", "cell": {"a": 12.381, "b": 4.989, "c": 5.491, "beta": 105.68}, "sites": [["Pb", "4e", 0, 0.2358, 0.25], ["Te", "4c", 0.25, 0.25, 0], ["O", "8f", 0.1032, 0.3864, 0.9419], ["O", "8f", 0.1939, 0.0496, 0.6751]]}}, "notes_on_the_results": {"notes": ["Through its 8 O, Pb shares edges with 4 Pb and 4 Te, and corners with 4 Te. Through its 6 O, Te shares edges with 4 Pb, and corners with 4 Pb and 4 Te (Te–O–Te 138°).", "Another structure of this formula, one built by analogy with a form of PbSeO₄, in space group P2_1/c, lies 139 meV per atom above the crystal.", "The relaxed crystal is itself among the listed phases, one from OQMD.", "No moments survive from a start with parallel spins.", "The band gap is indirect, from a point near k = (0.44, 0, 0.14) to a point near k = (0.23, 0, 0.07). At their nearest, the two edges' k-points lie 0.16 Å⁻¹ apart. The least direct gap lies at a point near k = (0.34, 0, 0.1). Here k is in the reciprocal axes of the conventional cell."]}, "run_times": {"relaxation_and_ground_state": ["The learned potential PET-MAD, first guess at the structure, which DFT may not use (12 atoms): 10 s on 4 vCPUs (AMD EPYC).", "r²SCAN single point, 3 runs (12 atoms): from 8 s (48 k-points) to 18 s (240 k-points) on 4 vCPUs (AMD EPYC), summing to 37 s.", "r²SCAN relaxation (12 atoms, 60 k-points, 7 steps): 19 s on 4 vCPUs (Intel Xeon).", "r²SCAN single point with band energies (12 atoms, 60 k-points, bands at 135 k-points): 8 s on 16 vCPUs (AMD EPYC).", "r²SCAN single point with band energies, 3 runs (12 atoms, 60 k-points): from 7 s (bands at 10 k-points) to 10 s (bands at 27 k-points) on 4 vCPUs, summing to 24 s.", "r²SCAN+SOC single point with band energies (12 atoms, 48 k-points, bands at 15 k-points): 9 s on 16 vCPUs (AMD EPYC).", "Together these used 11 vCPU-minutes."]}}